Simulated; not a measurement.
{"formula": "RbBiIn2Br6", "space_group": "R3", "property": "relaxed structure and formation energy", "method": {"name": "r²SCAN+rVV10", "program": "dft"}, "notes": ["A learned potential took the relaxation's first steps, and DFT finished it. No distortion of lower symmetry was looked for, except any that an order of spins or orbitals brings, so the crystal may be unstable against one.", "The values with spin–orbit coupling rest on a further run, with no atom moved. All the others leave it out. In our tests on four compounds of Pb, formation energies lay 0.12 eV per atom below measured enthalpies on average without the coupling, and 0.03 below with it.", "The hull is built from a list of measured and predicted phases of these elements, in the same method. Most of those were relaxed by a learned potential and then loosely by DFT, which in a few left the potential's cell as it was.", "Without spin–orbit coupling, which lowers free atoms of Tl, Pb, Bi and Po, the cohesive energy is too high.", "A label such as In1 counts that element's sites, in the structure's order.", "The formation energy is relative to bcc Rb, rhombohedral Bi, fcc In and solid Br₂.", "Our list of phases has no other structure of this formula, so none was compared.", "Without spin–orbit coupling, the gap in r²SCAN+rVV10 of a compound of Pb, Bi or Po can be far wider than the real one, as it is in PbTe and Bi₂Te₃.", "With spin–orbit coupling a gap in r²SCAN+rVV10 is usually too narrow, so it needn't be nearer the real one than the gap without."], "caution": "Some of these results are doubtful; see the notes after them.", "structure": {"cell": {"a": 8.407, "c": 18.108}, "sites": [["Rb", "3a", 0, 0, 0], ["Bi", "3a", 0, 0, 0.4661], ["In", "3a", 0, 0, 0.2373], ["In", "3a", 0, 0, 0.7612], ["Br", "9b", 0.0106, 0.747, 0.363], ["Br", "9b", 0.008, 0.4012, 0.21]], "relaxed_in": "r²SCAN+rVV10", "before_relaxation": {"source": "a calculated one from the Alexandria database", "space_group": "R3", "cell": {"a": 8.257, "c": 21.485}, "sites": [["Rb", "3a", 0, 0, 0], ["Bi", "3a", 0, 0, 0.4879], ["In", "3a", 0, 0, 0.2894], ["In", "3a", 0, 0, 0.7997], ["Br", "9b", 0.0087, 0.7313, 0.4013], ["Br", "9b", 0.0248, 0.3865, 0.2266]]}}, "values": {"formation_energy_eV_per_atom": -0.985, "energy_above_hull_meV_per_atom": 118, "cohesive_energy_eV_per_atom": 2.74, "band_gap_eV": 2.69, "gap_is_direct": false, "least_direct_gap_eV": 2.71, "density_g_per_cm3": 4.51, "volume_Å3_per_atom": 36.95, "magnetic_order": "none", "formation_energy_with_spin_orbit_eV_per_atom": -0.942, "band_gap_with_spin_orbit_eV": 1.97, "least_direct_gap_with_spin_orbit_eV": 2.03, "dimensions_of_bonding": 3, "is_polar": true, "nearest_neighbours_Å": {"Bi–Br": 2.87, "In–Br": 3.15, "Rb–Br": 3.27}, "neighbours": {"Rb": "6 Br (3 at 3.27 and 3 at 3.45 Å)", "Bi": "6 Br (3 at 2.87 and 3 at 2.88 Å) [BiBr₆ octahedron, angles 82 to 98°]", "In1": "6 Br (3 at 3.15 and 3 at 3.38 Å)", "In2": "6 Br (3 at 3.32 and 3 at 3.36 Å)", "Br1": "1 Bi at 2.87 Å, 2 In at 3.15 and 3.32 Å and 1 Rb at 3.27 Å", "Br2": "1 Bi at 2.88 Å, 2 In at 3.36 and 3.38 Å and 1 Rb at 3.45 Å"}, "lowest_mixture_of_other_formulas": [{"formula": "RbInBr3", "space_group": "P-3", "share_of_atoms": 0.5, "formation_energy_eV_per_atom": -1.4, "structure_is_by_analogy": true}, {"formula": "InBr3", "space_group": "C2/m", "share_of_atoms": 0.4, "formation_energy_eV_per_atom": -1.007, "structure_is_from": "the Materials Project"}, {"formula": "Bi", "share_of_atoms": 0.1}], "energy_above_that_mixture_meV_per_atom": 118}, "notes_on_the_results": {"notes": ["The crystal's relaxation moved far from the starting structure.", "Through its 6 Br, Bi shares a face with 1 In, edges with 3 In, and corners with 3 In. Through its 6 Br, In1 shares a face with 1 Bi, and corners with 3 Bi and 6 In (In–Br–In 109 to 134°). Through its 6 Br, In2 shares edges with 3 Bi, and corners with 6 In (In–Br–In 109 to 134°). That count leaves out Rb.", "No moments survive from a start with parallel spins.", "The band gap is indirect, from a point near k = (0, 0, 0.83) to the zone-boundary point k = (0, 0, 1.5). At their nearest, the two edges' k-points lie 0.23 Å⁻¹ apart. The least direct gap lies at the zone-boundary point k = (0, 0, 1.5). Here k is in the reciprocal axes of the conventional cell."], "on_the_method": {"known_error": "On compounds with a large volume per atom in our tests, it missed measured formation enthalpies by 0.06 eV per atom and volumes by 1.7% on average. Its competing phases and elements may have used any of our builds. Put on one zero, their energies agreed within 0.13 meV per atom in nine of ten, but about one magnetic run in fifty ended in another state."}}, "run_times": {"relaxation_and_ground_state": ["The learned potential PET-MAD, first guess at the structure, which DFT may not use (10 atoms): 12 s on 4 vCPUs (AMD EPYC).", "r²SCAN+rVV10 single point, 2 runs (10 atoms, 3×3×3 k-mesh): 5 s and 10 s (spin-polarised) on 4 vCPUs (AMD EPYC).", "r²SCAN+rVV10 relaxation, 2 runs (10 atoms, 3×3×3 k-mesh): 7 s (2 steps) and 23 s (10 steps) on 4 vCPUs (AMD EPYC).", "r²SCAN+rVV10 relaxation (10 atoms, 98 k-points, 2 steps): 7 s on 16 vCPUs (Intel Xeon).", "r²SCAN+rVV10 single point with band energies (10 atoms, 3×3×3 k-mesh, bands at 47 k-points): 10 s on 16 vCPUs (Intel Xeon).", "r²SCAN+rVV10 single point with band energies (10 atoms, 3×3×3 k-mesh, bands at 10 k-points): 8 s on 4 vCPUs (AMD EPYC).", "r²SCAN+rVV10+SOC single point with band energies, 2 runs (10 atoms, 3×3×3 k-mesh): 9 s (bands at 8 k-points) and 23 s (with a search for the band edges over many further k-points) on 16 vCPUs (Intel Xeon).", "Together these used 17 vCPU-minutes."]}}